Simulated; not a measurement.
{"formula": "La5Si2P2", "space_group": "Cmce", "property": "pair of antisites", "of": {"defect": "La and Si on each other's sites", "charge": 0}, "method": {"name": "r²SCAN+rVV10 supercell, relaxed in a fixed cell", "program": "dft", "known_error": "It wasn't checked against measurement; in our tests larger cells changed it by up to 0.52 eV, and may change it by more where the two atoms aren't neighbours or leave their sites."}, "notes": ["An element's sites are numbered in the order in which the structure lists them."], "caution": "The crystal's structure or ground state is in some doubt; see the notes after the results.", "structure": {"cell": {"a": 15.098, "b": 7.925, "c": 8.039}, "sites": [["La", "4a", 0, 0, 0], ["La", "16g", 0.1428, 0.1762, 0.3305], ["Si", "8f", 0, 0.1107, 0.6109], ["P", "8d", 0.2, 0, 0]], "relaxed_in": "r²SCAN+rVV10", "starting_structure": "a calculated one from the Alexandria database"}, "values": {"energy_to_exchange_two_nearby_atoms_eV": null}, "ground_state": {"method": "r²SCAN+rVV10", "program": "dft", "energy_above_hull_meV_per_atom": 14, "magnetic_order": "ferromagnetic", "kind_of_order_is_decided_in_this_method": false}, "notes_on_the_results": {"notes": ["Its energy isn't settled. One La lies 6.8 Å away, about as far as the supercell reaches, yet its bond to one La, which is 6.5 Å from the defect, goes from 3.62 to 3.92 Å. So the distortion may be that of the defect and its copies together, and a lone one's may differ. In a supercell of 54 atoms that repeats every 11.3 Å, the calculation gave 3.66 eV for the exchange of La2–Si (3.26 Å). The cell's net moment changed by −3.04 μB. A lone swap's energy in this crystal may be very different, so nothing here counts as a value. A learned potential (PET-OMat) gave DFT its first guess.", "The remaining notes are on the crystal's structure and ground state.", "The magnetic order is undecided, since the lowest states are too close to rank with confidence. DFT often gives a metal weak moments that the real one lacks, so this one's may not be real."]}, "run_times": {"this_property": ["The learned potential PET-OMat, relaxations of a supercell with an antisite pair (54 atoms, 4 defect positions): 33 s on 16 vCPUs (Intel Xeon).", "r²SCAN+rVV10 relaxation in a fixed cell, 9 runs (54 atoms, 12 k-points, spin-polarised): from 2.5 min (5 steps) to 17 min (11 steps) on 16 vCPUs, summing to 65 min.", "r²SCAN+rVV10 single point, 2 runs (18 atoms, spin-polarised): 21 s (36 k-points) and 59 s (288 k-points) on 16 vCPUs.", "r²SCAN+rVV10 single point (54 atoms, 96 k-points, spin-polarised): 13 min on 32 vCPUs (Intel Xeon).", "Together these used 24 vCPU-hours.", "Its runs, timed or not, include those on the perfect crystal."]}}